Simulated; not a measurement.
{"formula": "YZr3F15", "space_group": "C2/c", "property": "refractive index and optical absorption", "method": {"name": "r²SCAN by independent particles, moved to HSE06's gap, without excitons, local fields, phonons or spin–orbit coupling", "program": "dft", "known_error": "In our tests on 54 crystals with direct gaps over 1.2 eV, it missed the refractive index measured below the gap by 3% on average, while Abbe numbers were about a quarter too high, and absorption near the edge was often only half the measured."}, "notes": ["The onsets rest on HSE06's gap, which is too narrow in such halides, and leave out excitons, which lower a real edge and so take back part of that error. In our tests on five, that gap lay from 1.5 eV under the measured edge of absorption to 0.3 above it.", "The remaining notes are on the crystal's structure and ground state.", "The gap of a halide in r²SCAN is typically 25 to 35% too narrow, by our tests."], "structure": {"cell": {"a": 10.419, "b": 12.389, "c": 8.096, "beta": 106.06}, "sites": [["Y", "4e", 0, 0.1779, 0.25], ["Zr", "4e", 0, 0.7535, 0.25], ["Zr", "8f", 0.2121, 0.4661, 0.3262], ["F", "4e", 0, 0.4678, 0.25], ["F", "8f", 0.0263, 0.2545, 0.003], ["F", "8f", 0.1263, 0.0631, 0.1481], ["F", "8f", 0.1414, 0.3639, 0.7794], ["F", "8f", 0.1418, 0.1317, 0.7797], ["F", "8f", 0.1493, 0.1022, 0.4707], ["F", "8f", 0.1535, 0.3091, 0.3177], ["F", "8f", 0.1648, 0.4843, 0.0543]], "relaxed_in": "r²SCAN", "starting_structure": "a calculated one from the Alexandria database"}, "values": {"refractive_index_at_long_wavelengths": 1.55, "electronic_permittivity": 2.4, "refractive_index_at_589_nm": 1.56, "refractive_index_at_589_nm_by_polarisation": {"at 30° from c": 1.55, "along b": 1.56, "at 46° from a": 1.57}, "birefringence_at_long_wavelengths": 0.02, "birefringence_at_589_nm": 0.02, "abbe_number": 77, "onset_of_direct_absorption_at_1_per_μm_eV": 8.25, "onset_above_band_gap_eV": 0.12, "onset_of_direct_absorption_at_10_per_μm_eV": 8.6, "direct_absorption_at_589_nm_per_μm": 0, "efficiency_of_an_ideal_solar_cell_0.5_μm_thick_by_direct_absorption_percent": 0.0}, "ground_state": {"method": "r²SCAN", "program": "dft", "energy_above_hull_meV_per_atom": 1, "magnetic_order": "none"}, "notes_on_the_results": {"notes": ["Every transition is moved up by 1.57 eV, which makes the least direct gap 8.16 eV, as in HSE06. The band gap in HSE06 is 8.13 eV, and without phonons nothing is absorbed between the two.", "The transition across r²SCAN's least direct gap, at Γ, is forbidden or nearly so: its Kane energy 2|p|²/m is under 0.01 eV. The first transition at that point whose mean Kane energy is 1 eV or more lies 1.25 eV higher.", "Some polarisation reaches 1 per μm at 8.22 eV, and at 8.48 eV all of them do, a spread of 0.26 eV. The first polarisation lies at 15° from c and the last at 50° from a, 71° apart.", "Up to 15 eV, the mean ε₂, smoothed by 0.1 eV, has peaks of 2.4 at 10.1 eV, 3.4 at 11.9 eV and 3.1 at 12.9 eV."]}, "run_times": {"this_property": ["HSE06 single point with band energies (38 atoms, 12 k-points, bands at 3 k-points): 40 s on 16 vCPUs (AMD EPYC).", "r²SCAN single point with independent-particle optics (38 atoms, 45 k-points, 317 bands, k·p interpolation between the k-points): 59 s on 16 vCPUs (AMD EPYC).", "r²SCAN single point with independent-particle optics (38 atoms, 45 k-points, 1 k-point for the optics, 122 empty bands): 25 s on 16 vCPUs (AMD EPYC).", "Together these used 33 vCPU-minutes."]}}